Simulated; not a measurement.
{"formula": "La3SbTe2", "space_group": "Immm", "property": "plasma frequency and Fermi velocity", "method": {"name": "r²SCAN+rVV10", "program": "The DFT code and BoltzTraP2 26.3.1", "known_error": "In our tests on 28 metals, its plasma frequencies missed the measured ones by 13% in the median and were mostly too high, most of all in the magnets Fe and FeSn, at 1.7 and 2.6 times the measured."}, "notes": ["BoltzTraP2 interpolated the bands from 438 irreducible k-points. The sums over the Fermi surface are at 300 K, without spin–orbit coupling. The plasma frequency is Drude's, unscreened. All electrons are taken to have one mean free path λ, which isn't calculated. Correlations that make electrons heavier are left out."], "values": {"plasma_frequency_eV": 4.19, "rms_fermi_velocity_1e5_m_per_s": 6.57, "resistivity_times_mean_free_path_1e-16_ohm_m2": 18.9, "lowest_plasma_frequency_eV": 4.02, "highest_plasma_frequency_eV": 4.43, "resistivity_times_mean_free_path_along_best_axis_1e-16_ohm_m2": 17.4, "resistivity_times_mean_free_path_along_worst_axis_1e-16_ohm_m2": 19.7}, "structure": {"cell": {"a": 4.587, "b": 6.477, "c": 13.781}, "sites": [["La", "2a", 0, 0, 0], ["La", "4i", 0, 0, 0.3384], ["Sb", "2d", 0.5, 0, 0.5], ["Te", "4j", 0.5, 0, 0.168]], "relaxed_in": "r²SCAN+rVV10", "starting_structure": "a calculated one from the Alexandria database"}, "ground_state": {"method": "r²SCAN+rVV10", "program": "dft", "energy_above_hull_meV_per_atom": 0, "magnetic_order": "none"}, "notes_on_the_results": {"notes": ["The plasma frequency is 4.43 eV along b, 4.10 along a and 4.02 along c, with a root mean square of 4.19. On their own k-mesh, these sums have 0.53 states per eV and atom at the Fermi level.", "The resistivity times λ is 17.4 × 10⁻¹⁶ Ω m² along b, 19.7 along c and 19.7 along a, with a harmonic mean of 18.9."]}, "run_times": {"this_property": ["r²SCAN+rVV10 single point with band energies (6 atoms, 240 k-points, bands at 66 k-points): 19 s on 4 vCPUs (AMD EPYC).", "r²SCAN+rVV10 single point with band energies, 4 runs (6 atoms, 240 k-points): from 10 s (bands at 188 k-points) to 14 s (bands at 320 k-points) on 16 vCPUs (AMD EPYC), summing to 48 s.", "BoltzTraP2, band interpolation and Boltzmann transport, 3 runs (6 atoms, 4 bands): from 5 s (66 irreducible k-points) to 5 s (438 irreducible k-points) on 4 vCPUs (Intel Xeon), summing to 15 s.", "Together these used 15 vCPU-minutes."]}}